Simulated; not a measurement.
{"formula": "Ba5Sn2Bi", "space_group": "I4/mcm", "property": "relaxed structure and formation energy", "method": {"name": "r²SCAN", "program": "dft", "known_error": "On alloys and other crystals with few anions or none in our tests, it missed measured formation enthalpies by 0.05 eV per atom and volumes by 1.5% on average. Its competing phases and elements may have used any of our builds. Put on one zero, their energies agreed within 0.13 meV per atom in nine of ten, but about one magnetic run in fifty ended in another state."}, "notes": ["A learned potential took the relaxation's first steps, and DFT finished it. No distortion of lower symmetry was looked for, except any that an order of spins or orbitals brings, so the crystal may be unstable against one.", "The values with spin–orbit coupling rest on a further run, with no atom moved and the spins started along c. All the others leave it out.", "Without spin–orbit coupling, which lowers free atoms of Tl, Pb, Bi and Po, the cohesive energy is too high.", "A label such as Ba1 counts that element's sites, in the structure's order.", "The formation energy is relative to bcc Ba, grey Sn and rhombohedral Bi.", "Our list of phases has no other structure of this formula, so none was compared.", "Its gap is called direct or indirect in the zone of the magnetic cell, which is twice as large as the crystal's primitive cell and folds its bands.", "Without spin–orbit coupling, the gap in r²SCAN of a compound of Pb, Bi or Po can be far wider than the real one, as it is in PbTe and Bi₂Te₃.", "r²SCAN can choose the wrong magnetic order, or give one to a crystal that really has none."], "caution": "Some of these results are doubtful; see the notes after them.", "structure": {"cell": {"a": 9.18, "c": 16.662}, "sites": [["Ba", "4c", 0, 0, 0], ["Ba", "16l", 0.172, 0.672, 0.1441], ["Sn", "8h", 0.3837, 0.8837, 0], ["Bi", "4a", 0, 0, 0.25]], "relaxed_in": "r²SCAN", "before_relaxation": {"source": "a calculated one from the Alexandria database", "space_group": "I4/mcm", "cell": {"a": 9.208, "c": 16.743}, "sites": [["Ba", "4c", 0, 0, 0], ["Ba", "16l", 0.1722, 0.6722, 0.144], ["Sn", "8h", 0.3827, 0.8827, 0], ["Bi", "4a", 0, 0, 0.25]]}}, "values": {"formation_energy_eV_per_atom": -0.907, "energy_above_hull_meV_per_atom": 1, "cohesive_energy_eV_per_atom": 3.28, "band_gap_eV": 0.2, "gap_is_direct": true, "least_direct_gap_eV": 0.2, "density_g_per_cm3": 5.36, "volume_Å3_per_atom": 43.88, "magnetic_order": "antiferromagnetic", "kind_of_order_is_decided_in_this_method": true, "net_moment_μB_per_formula_unit": 0.0, "formation_energy_with_spin_orbit_eV_per_atom": -0.901, "band_gap_with_spin_orbit_eV": 0.2, "dimensions_of_bonding": 3, "is_polar": false, "nearest_neighbours_Å": {"Sn–Sn": 3.02, "Ba–Sn": 3.61, "Ba–Bi": 3.83}, "neighbours": {"Ba1": "4 Sn at 3.68 Å, 8 Ba at 4.16 Å and 2 Bi at 4.17 Å", "Ba2": "3 Sn (2 at 3.61 and 1 at 3.65 Å), 2 Bi at 3.83 Å and 4 Ba (1 at 4.07, 2 at 4.16 and 1 at 4.47 Å)", "Sn": "1 Sn at 3.02 Å and 8 Ba (4 at 3.61, 2 at 3.65 and 2 at 3.68 Å)", "Bi": "10 Ba (8 at 3.83 and 2 at 4.17 Å)"}, "lowest_mixture_of_other_formulas": [{"formula": "Ba3Sn2", "space_group": "P4_32_12", "share_of_atoms": 0.417, "formation_energy_eV_per_atom": -0.802, "structure_is_from": "the Materials Project"}, {"formula": "Ba5Bi3", "space_group": "P6_3/mcm", "share_of_atoms": 0.333, "formation_energy_eV_per_atom": -1.145, "structure_is_from": "the Materials Project"}, {"formula": "Ba2Sn", "space_group": "Pnma", "share_of_atoms": 0.25, "formation_energy_eV_per_atom": -0.769, "structure_is_from": "the Materials Project"}], "energy_above_that_mixture_meV_per_atom": 1}, "notes_on_the_results": {"notes": ["The hull is built from a list of measured and predicted phases of these elements, in the same method. Most of those were relaxed by a learned potential and then loosely by DFT, which in a few left the potential's cell as it was. Unlike the crystal, the competing phases and elements weren't searched for opposed orders of spins that no one atom holds, which could lower some of them.", "The relaxed crystal is itself among the listed phases, one from Alexandria.", "Each spin is spread over several atoms or lies between them. The spin density's absolute value adds up to 0.93 μB per formula unit, and the moments within atomic spheres, without their signs, to 0.22. The state that counts as parallel spins has a net moment of 1.00 μB per formula unit.", "Spin–orbit coupling changes the gap by at most a third, and on average narrows the direct gaps by under a third of the least one, so the bands are taken not to be inverted by it. Its band edges weren't searched for again with spin–orbit coupling, so its gap with that may be too wide."]}, "run_times": {"relaxation_and_ground_state": ["The learned potential PET-MAD, first guess at the structure, which DFT may not use (16 atoms): 17 s on 4 vCPUs (AMD EPYC).", "r²SCAN single point, 12 runs: from 8 s (16 atoms, 16 k-points, light settings) to 60 s (32 atoms, 8 k-points, spin-polarised, light settings) on 4 vCPUs (AMD EPYC), summing to 6.0 min.", "r²SCAN relaxation, 5 runs (16 atoms): from 14 s (147 k-points, 2 steps) to 32 s (75 k-points, spin-polarised, 6 steps) on 16 vCPUs (AMD EPYC), summing to 97 s.", "r²SCAN single point, 16 runs (spin-polarised): from 30 s (32 atoms, 4 k-points, light settings) to 4.0 min (32 atoms, 32 k-points) on 4 vCPUs (Intel Xeon), summing to 30 min.", "r²SCAN single point (32 atoms, 32 k-points, spin-polarised): 3.4 min on 16 vCPUs (Intel Xeon).", "r²SCAN relaxation (32 atoms, 32 k-points, spin-polarised, 3 steps): 68 s on 16 vCPUs (Intel Xeon).", "r²SCAN single point with band energies (32 atoms, 32 k-points, bands at 30 k-points, spin-polarised): 1.8 min on 16 vCPUs (Intel Xeon).", "r²SCAN single point with band energies, 3 runs (32 atoms, spin-polarised): from 1.8 min (8 k-points, bands at 11 k-points) to 5.5 min (32 k-points, bands at 6 k-points) on 4 vCPUs (Intel Xeon), summing to 11 min.", "r²SCAN+SOC single point with band energies (32 atoms, 8 k-points, bands at 11 k-points): 37 min on 16 vCPUs (Intel Xeon).", "Together these used 15 vCPU-hours."]}}